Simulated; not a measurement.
{"formula": "HgCd3S4", "space_group": "P-43m", "property": "point defect", "of": {"defect": "interstitial Cd"}, "method": {"name": "HSE06 supercell at one k-point, with the atoms held where r²SCAN+rVV10 left them after a search in PBEsol, and corrected for its size", "program": "VASP 6.6.1, with our DFT code for the band gap and the permittivities, and pydefect 0.10.1 for the correction", "known_error": "This sort of defect wasn't checked systematically, but donors' levels deeper than 0.1 eV were 0.3 eV from measured ones on average, and anion vacancies' 0.5 eV."}, "notes": ["Charges from +2 to 0 were calculated, in a supercell of 48 atoms whose images lie 10.2 Å apart. There, at one mean-value k-point, away from Γ, VASP relaxed six defect structures with PBEsol, and then, with r²SCAN+rVV10, the best at each charge that the defect held. A relaxation stops, often at its first step in the second functional, once it is predicted to gain under 4 meV more in the first or 8 meV in the second, and that gain is counted. One that runs out of steps may have up to 50 meV left. The size correction (after Kumagai and Oba) uses a static permittivity of 11.4.", "Only its likeliest places were calculated, so a lower one may have been missed. Only the nearest neighbours are listed, so longer bonds may be left out.", "A shallow level's depth isn't the hybrid's own, since the model takes its mass and permittivity from the study in r²SCAN.", "The remaining notes are on the crystal's structure and ground state.", "Without spin–orbit coupling, a narrow gap in r²SCAN+rVV10 of a compound of Sb, Te, Hg or Tl can be too wide as well as too narrow."], "caution": "Some of these results are doubtful; see the notes after them.", "structure": {"cell": {"a": 5.861}, "sites": [["Hg", "1a", 0, 0, 0], ["Cd", "3c", 0, 0.5, 0.5], ["S", "4e", 0.2518, 0.2518, 0.2518]], "relaxed_in": "r²SCAN+rVV10", "starting_structure": "a calculated one from the Alexandria database"}, "values": {"host_band_gap_eV": 1.66, "stable_charges": [2, 1, 0], "further_charges_may_be_stable": true, "transition_levels": [{"charges": "+2/+1", "above_valence_band_eV": 1.61, "below_conduction_band_eV": 0.06, "kind": "shallow donor"}, {"charges": "+1/0", "above_valence_band_eV": 1.65, "below_conduction_band_eV": 0.01, "kind": "shallow donor"}]}, "ground_state": {"method": "r²SCAN+rVV10", "program": "our DFT code", "energy_above_hull_meV_per_atom": 15, "magnetic_order": "none"}, "notes_on_the_results": {"notes": ["VASP then ran HSE06 on two of the defect's structures and on the perfect cell, with the atoms held. Those are the states that were stable in r²SCAN or might become so, and the hybrid hasn't tested any other charge. The valence-band top is the perfect cell's highest level, moved by r²SCAN's step from its k-point to the true top, and the gap of 1.7 eV is HSE06's by our DFT code. These values leave out spin–orbit coupling, which hardly changes the ground state's gap.", "As the Fermi level rises through the gap, the defect's charge goes from +2 to +1, then 0. (+2/+1) is shallow: no deeper state of its electron was found, and a hydrogen-like model with a calculated band mass of 0.13 free-electron masses binds it by roughly 0.056 eV. (+1/0) is shallow: no deeper state of its electron was found, and a hydrogen-like model with a calculated band mass of 0.13 free-electron masses binds it by roughly 0.014 eV. No negative state was found to be stable in the gap.", "Counting from the valence-band top, the study from r²SCAN+rVV10's energies, in the same gap, has (+2/+1) shallow, about 0.056 eV from the conduction-band bottom by a hydrogen-like model; (+1/0) shallow, about 0.014 eV from the conduction-band bottom by a hydrogen-like model.", "At a charge of +2, it has 4 S at 2.55 Å and 6 Cd at 3.10 Å.", "No run was made at a negative charge, since the search stops where PBEsol shows no level of the defect's own for more electrons, so such a state isn't ruled out."]}, "run_times": {"this_property": ["Our DFT code, r²SCAN single point, 2 runs (8 atoms): 5 s (54 k-points) and 10 s (256 k-points) on 4 vCPUs (AMD EPYC).", "Our DFT code, r²SCAN single point with band energies, 3 runs (8 atoms): from 6 s (5×5×5 k-mesh, bands at 4 k-points) to 8 s (54 k-points, bands at 19 k-points) on 4 vCPUs (AMD EPYC), summing to 21 s.", "Our DFT code, HSE06 single point (8 atoms, 5×5×5 k-mesh): 24 s on 16 vCPUs (AMD EPYC).", "Our DFT code, r²SCAN DFPT Γ-point phonons, permittivity and Born charges with their ground state (8 atoms, 108 k-points, 500-point k-mesh for the density and further k-points of its own for the field's response): 48 s on 16 vCPUs (AMD EPYC).", "pydefect, finite-size charge corrections, 8 runs: 2 to 3 s each on 4 vCPUs, summing to 17 s.", "Its runs, timed or not, include those on the perfect crystal, and the semilocal search for the defect's structures."]}}